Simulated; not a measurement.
{"material": "amorphous SiO₂/largely crystalline HfO₂ with an oxide layer of 75% Po and 25% Ga", "family": "dipole layers between amorphous silica and largely crystalline hafnia", "design": {"dopant": "Po", "codopant": "Ga", "share": 25}, "added_cations_1e14_per_cm2": {"Ga": 1.81, "Po": 5.44}, "method": "Learned potentials made this structure. NEP89 quenched the two films, and PET-MAD relaxed them, and then, with every mass set to 25 u, melted the middle of the stack at 5000 K, held it at 3200 K for 4.5 ps, cooled it to 1400 K in 9 ps and then to 100 K, and relaxed it. r²SCAN at 500 eV (PAW, Γ point, dipole correction) then relaxed it for up to 12 steps, towards 0.12 eV/Å. Atoms tagged 0 stayed where the potentials put them, and those tagged 2 moved as one body. The undoped stacks' and crystalline oxides' values were calculated beforehand in the DFT code, with the same PAW files. A threshold shift is the vacuum step of a blank, which is the same stack with a layer of HfO₂, less this stack's.", "check_against_measurements": "This method missed its check: for six elements, differences between mean shifts were 0.32 V off, where 0.25 was allowed and predicting no change gives 0.44. That supports a large change's direction, and not its size. The other quantities are unchecked. No measured shift was compared for Ga. No measured shift was compared for Po.", "limits": "There is no silicon channel, gate metal or fixed charge, and the layer was put at the interface by hand. The potentials have no explicit long-range electrostatics. PET-MAD's energies favour large dipoles more than r²SCAN's do, so it probably exaggerates differences between layers. The slab's free faces can set its gap. The melt's height is fixed by an assumed volume for each oxide, which the added thickness mostly repeats.", "note": "This is one small glass. Its step scatters from glass to glass by 0.6 to 1.2 V, depending on the layer, so only the mean of many is a prediction. A state's shares are as the DFT code divides it among the atoms, and another division would give other shares.", "zero_of_the_shifts": "The blank only adds HfO₂ to HfO₂, which should shift nothing, yet its vacuum step lies 0.26 ± 0.05 V from that of the stack with no layer, for an unknown cause. So the zero of these shifts is unsure by about that much, and those from the blank were mostly more negative than the measured ones.", "threshold_shift_of_all_cells_V": {"mean": -0.705, "standard_error": 0.066, "cells": 123, "mean_from_the_stack_with_no_layer": -0.446}, "r2SCAN": {"vacuum_step_hafnia_less_silica_eV": -0.491, "slab_gap_eV": 2.925, "highest_filled_state_shares": {"Si": 0.0, "O": 0.96, "Hf": 0.04, "Po": 0.0, "Ga": 0.0}, "lowest_empty_state_shares": {"Si": 0.01, "O": 0.45, "Hf": 0.02, "Po": 0.52, "Ga": 0.0}, "threshold_shift_V": -1.374, "largest_force_left_eV_per_angstrom": 0.375, "dopants": {"Ga": {"effective_coordination_number": 4.69, "oxygen_bond_angstrom": 1.9, "share_of_its_oxygens_on_Si": 0.11, "share_of_its_oxygens_on_Hf": 0.67}, "Po": {"effective_coordination_number": 3.68, "oxygen_bond_angstrom": 2.097, "share_of_its_oxygens_on_Si": 0.59, "share_of_its_oxygens_on_Hf": 0.36}}, "Si_O_Si_bridges": 40, "oxygens_on_one_Si": 16, "O_O_bonds": 0}, "structure_from_the_learned_potentials": {"cell_angstrom": [10.5, 10.5, 30.0], "elements": "Si O O O O Si O Si O O O O O O O O Si O O O O Si Si O Si Si Si Si O O O O O O O O O Si O O O Si Si O O O Si O Si Si Si Si O O Si O O O O O O O Si Si O O Si Si O Si O O O O O O O Hf O O O O O O Hf Hf Hf Hf Hf Hf Hf O O Hf Hf Hf Hf Hf Hf Hf Hf Hf Hf O O O O O Hf O O O Hf O O Hf O O O O O O O O O O O O O Hf O O Hf O O O O O Hf O O O O O O O Po Po O Ga Po O Po O O O O O Po Ga O O O O Po O O", "tags": "00000110011001011111111110001000100000011011111001110100100101001111111022111212111212111222212111111221221221112122111222122212221122221112211211111111111111111111111", "positions_angstrom": [[9.438, 1.567, 7.634], [3.667, 6.087, 7.793], [10.252, 8.343, 6.013], [7.912, 2.169, 7.786], [0.241, 3.894, 8.915], [0.656, 6.812, 11.848], [2.496, 7.975, 14.482], [0.986, 3.529, 7.541], [6.335, 0.138, 7.548], [6.649, 5.498, 11.584], [6.003, 0.147, 11.643], [3.45, 8.221, 9.316], [4.907, 9.695, 5.656], [1.677, 2.337, 10.599], [9.073, 8.654, 8.512], [3.133, 10.343, 15.581], [1.251, 5.628, 17.118], [7.282, 5.95, 18.546], [0.359, 5.328, 11.21], [5.518, 7.945, 11.813], [2.263, 6.954, 11.914], [6.425, 6.945, 10.903], [7.029, 4.862, 14.51], [0.015, 6.854, 13.335], [9.943, 4.848, 9.957], [6.342, 1.71, 7.903], [2.511, 9.424, 8.726], [1.383, 8.343, 6.217], [9.267, 9.795, 13.641], [2.467, 2.821, 7.664], [5.47, 8.047, 7.596], [5.261, 2.635, 7.087], [6.623, 2.764, 11.689], [9.355, 0.16, 6.853], [1.267, 4.969, 6.867], [10.402, 2.577, 6.778], [9.43, 6.233, 9.253], [3.481, 10.419, 6.068], [10.253, 1.352, 9.028], [1.798, 10.32, 9.833], [5.499, 6.519, 9.652], [2.72, 5.62, 6.547], [2.811, 9.572, 14.195], [8.682, 4.053, 10.64], [5.886, 1.756, 9.453], [6.57, 9.255, 13.8], [2.815, 2.781, 11.678], [7.583, 8.795, 6.268], [6.082, 9.27, 6.733], [5.658, 1.638, 11.032], [5.495, 9.392, 12.569], [9.208, 7.714, 9.81], [2.229, 6.995, 5.783], [10.467, 0.534, 11.55], [9.071, 9.065, 6.924], [2.196, 9.582, 5.498], [3.284, 4.348, 11.586], [1.453, 8.596, 7.823], [3.56, 4.339, 5.88], [7.78, 7.748, 10.585], [3.37, 10.364, 7.708], [10.436, 7.938, 10.87], [4.518, 7.212, 8.605], [3.714, 2.834, 6.567], [7.203, 6.466, 14.603], [4.119, 1.88, 11.4], [10.469, 0.263, 13.161], [7.509, 4.119, 11.766], [1.407, 10.135, 13.59], [0.781, 1.023, 10.247], [3.987, 9.625, 13.079], [3.457, 1.497, 5.637], [0.28, 9.808, 22.476], [3.784, 2.034, 22.684], [9.076, 5.919, 20.395], [8.984, 3.395, 20.847], [7.613, 0.743, 18.747], [7.283, 0.562, 24.064], [5.621, 3.434, 20.855], [7.278, 9.807, 22.477], [1.853, 7.164, 16.995], [1.608, 2.547, 15.829], [1.949, 3.402, 20.846], [5.53, 6.968, 24.495], [7.287, 4.79, 20.398], [3.782, 0.56, 24.063], [9.066, 1.952, 19.305], [7.297, 10.021, 20.307], [2.122, 7.425, 19.16], [2.031, 8.399, 22.96], [9.032, 3.152, 22.98], [9.029, 4.526, 24.449], [2.032, 1.712, 24.5], [9.03, 7.397, 18.95], [5.531, 8.398, 22.96], [0.266, 9.957, 20.37], [1.953, 2.076, 19.166], [7.299, 8.002, 15.875], [5.483, 7.394, 19.007], [3.782, 4.79, 20.381], [3.761, 10.074, 20.282], [7.28, 5.818, 24.074], [3.78, 5.819, 24.074], [5.517, 0.998, 14.991], [9.03, 6.967, 24.495], [5.53, 9.773, 24.427], [5.423, 4.509, 14.259], [2.029, 4.526, 24.449], [5.532, 3.15, 22.981], [3.769, 6.206, 18.933], [5.491, 8.712, 20.768], [2.048, 0.719, 20.643], [0.28, 5.818, 24.073], [0.394, 5.86, 18.506], [3.779, 4.558, 22.495], [0.282, 0.562, 24.063], [9.068, 0.666, 20.823], [9.049, 8.652, 20.784], [0.292, 8.472, 18.943], [0.28, 4.56, 22.493], [5.531, 4.526, 24.448], [7.281, 4.56, 22.494], [2.062, 8.685, 20.806], [0.281, 2.037, 22.684], [9.034, 9.771, 24.428], [2.03, 6.968, 24.493], [7.322, 8.494, 18.981], [3.781, 7.282, 22.678], [0.28, 7.281, 22.676], [9.031, 8.397, 22.96], [3.762, 3.195, 19.147], [5.618, 5.942, 20.545], [2.033, 3.15, 22.98], [9.032, 1.71, 24.502], [7.281, 7.281, 22.677], [7.283, 2.036, 22.686], [5.129, 4.904, 17.083], [2.381, 4.513, 17.251], [0.28, 4.7, 20.343], [5.534, 1.711, 24.502], [2.032, 9.773, 24.428], [1.944, 5.928, 20.572], [5.463, 0.714, 20.177], [3.776, 9.807, 22.475], [5.28, 2.112, 17.329], [7.237, 3.355, 18.826], [0.502, 7.659, 15.205], [3.952, 3.719, 16.0], [10.086, 1.661, 13.912], [6.894, 4.528, 17.392], [7.522, 0.565, 14.385], [0.218, 0.811, 18.84], [4.81, 0.16, 16.792], [7.636, 4.11, 15.82], [8.938, 7.516, 16.868], [7.986, 4.225, 13.307], [2.691, 4.948, 14.447], [0.329, 5.619, 15.753], [0.763, 3.364, 14.304], [5.486, 2.33, 19.235], [0.223, 3.279, 18.903], [3.79, 8.663, 18.831], [5.754, 7.812, 16.977], [3.288, 0.662, 18.406], [3.705, 5.83, 12.951], [2.23, 2.455, 13.14], [7.686, 10.027, 16.051]]}, "structure_after_r2SCAN": {"cell_angstrom": [10.5, 10.5, 30.0], "elements": "Si O O O O Si O Si O O O O O O O O Si O O O O Si Si O Si Si Si Si O O O O O O O O O Si O O O Si Si O O O Si O Si Si Si Si O O Si O O O O O O O Si Si O O Si Si O Si O O O O O O O Hf O O O O O O Hf Hf Hf Hf Hf Hf Hf O O Hf Hf Hf Hf Hf Hf Hf Hf Hf Hf O O O O O Hf O O O Hf O O Hf O O O O O O O O O O O O O Hf O O Hf O O O O O Hf O O O O O O O Po Po O Ga Po O Po O O O O O Po Ga O O O O Po O O", "tags": "00000110011001011111111110001000100000011011111001110100100101001111111022111212111212111222212111111221221221112122111222122212221122221112211211111111111111111111111", "positions_angstrom": [[9.438, 1.567, 7.634], [3.667, 6.087, 7.793], [10.252, 8.343, 6.013], [7.912, 2.169, 7.786], [0.241, 3.894, 8.915], [0.631, 6.806, 11.805], [2.709, 7.898, 14.189], [0.986, 3.529, 7.541], [6.335, 0.138, 7.548], [6.654, 5.488, 11.556], [6.134, 0.167, 11.535], [3.45, 8.221, 9.316], [4.907, 9.695, 5.656], [1.697, 2.322, 10.647], [9.073, 8.654, 8.512], [3.376, 10.179, 15.423], [1.502, 5.917, 17.005], [7.743, 6.496, 18.277], [0.264, 5.313, 11.234], [5.605, 7.952, 11.846], [2.245, 6.882, 11.751], [6.449, 6.943, 10.898], [7.36, 5.037, 14.401], [0.037, 6.937, 13.292], [9.919, 4.837, 9.938], [6.342, 1.71, 7.903], [2.511, 9.424, 8.726], [1.383, 8.343, 6.217], [9.329, 9.856, 13.693], [2.467, 2.821, 7.664], [5.47, 8.047, 7.596], [5.261, 2.635, 7.087], [6.641, 2.768, 11.72], [9.355, 0.16, 6.853], [1.267, 4.969, 6.867], [10.402, 2.577, 6.778], [9.43, 6.233, 9.253], [3.481, 10.419, 6.068], [10.253, 1.352, 9.028], [1.778, 10.314, 9.831], [5.485, 6.536, 9.672], [2.72, 5.62, 6.547], [2.97, 9.508, 14.022], [8.628, 4.013, 10.507], [5.898, 1.812, 9.442], [6.659, 9.409, 13.741], [2.849, 2.757, 11.722], [7.583, 8.795, 6.268], [6.082, 9.27, 6.733], [5.685, 1.659, 11.014], [5.609, 9.448, 12.488], [9.218, 7.714, 9.797], [2.229, 6.995, 5.783], [10.479, 0.596, 11.605], [9.071, 9.065, 6.924], [2.196, 9.582, 5.498], [3.288, 4.318, 11.576], [1.453, 8.596, 7.823], [3.56, 4.339, 5.88], [7.793, 7.745, 10.567], [3.37, 10.364, 7.708], [10.446, 7.95, 10.832], [4.518, 7.212, 8.605], [3.714, 2.834, 6.567], [7.497, 6.653, 14.423], [4.15, 1.853, 11.393], [10.567, 0.289, 13.218], [7.535, 4.121, 11.698], [1.494, 10.06, 13.557], [0.779, 1.031, 10.268], [4.081, 9.73, 12.871], [3.457, 1.497, 5.637], [0.62, 10.274, 22.146], [4.124, 2.5, 22.354], [9.406, 6.431, 20.193], [9.34, 3.872, 20.558], [7.77, 1.345, 18.543], [7.623, 1.027, 23.735], [5.942, 3.875, 20.506], [7.619, 10.273, 22.148], [2.158, 7.416, 16.757], [2.014, 2.433, 16.141], [2.335, 3.871, 20.373], [5.871, 7.434, 24.166], [7.656, 5.292, 20.136], [4.122, 1.026, 23.734], [9.366, 2.442, 19.024], [7.604, 10.469, 20.013], [2.455, 7.873, 18.87], [2.371, 8.865, 22.631], [9.372, 3.618, 22.65], [9.37, 4.992, 24.12], [2.373, 2.177, 24.17], [9.38, 7.881, 18.714], [5.872, 8.864, 22.63], [0.618, 10.472, 20.016], [2.204, 2.606, 18.527], [7.554, 8.346, 15.53], [5.822, 7.835, 18.725], [4.111, 5.178, 20.016], [4.047, 10.562, 19.992], [7.621, 6.284, 23.745], [4.121, 6.284, 23.744], [5.589, 1.254, 14.675], [9.371, 7.433, 24.166], [5.87, 10.238, 24.097], [5.766, 4.609, 14.359], [2.369, 4.992, 24.119], [5.873, 3.616, 22.651], [4.101, 6.657, 18.629], [5.837, 9.142, 20.447], [2.376, 1.226, 20.119], [0.621, 6.283, 23.744], [0.6, 6.36, 18.312], [4.12, 5.024, 22.165], [0.622, 1.027, 23.734], [9.404, 1.119, 20.492], [9.381, 9.128, 20.44], [0.645, 8.97, 18.596], [0.62, 5.025, 22.164], [5.871, 4.992, 24.119], [7.622, 5.026, 22.164], [2.395, 9.17, 20.485], [0.622, 2.502, 22.355], [9.374, 10.237, 24.098], [2.37, 7.433, 24.164], [7.652, 9.012, 18.613], [4.122, 7.748, 22.349], [0.62, 7.747, 22.347], [9.372, 8.863, 22.631], [4.23, 3.573, 18.632], [5.962, 6.382, 20.2], [2.373, 3.616, 22.65], [9.372, 2.176, 24.172], [7.621, 7.747, 22.348], [7.624, 2.502, 22.356], [5.693, 5.366, 17.016], [2.541, 4.752, 17.256], [0.608, 5.159, 20.061], [5.874, 2.176, 24.173], [2.373, 10.239, 24.099], [2.283, 6.399, 20.268], [5.722, 1.15, 19.924], [4.117, 10.272, 22.146], [5.797, 2.444, 16.975], [7.661, 3.868, 18.583], [0.644, 7.796, 15.092], [4.576, 3.976, 16.194], [10.332, 1.661, 14.081], [7.485, 5.053, 17.174], [7.571, 0.829, 14.218], [0.479, 1.301, 18.456], [4.981, 0.356, 16.539], [8.158, 4.391, 15.668], [9.279, 7.949, 16.482], [8.173, 4.283, 13.166], [2.767, 4.94, 14.356], [0.525, 5.817, 15.693], [1.113, 3.259, 14.627], [6.003, 2.707, 18.912], [0.429, 3.786, 18.546], [4.138, 9.14, 18.508], [6.031, 8.189, 16.65], [3.598, 1.094, 17.926], [3.62, 5.876, 12.872], [2.344, 2.404, 13.22], [7.738, 10.414, 15.926]]}, "run_times": ["melt and quench of 2 cells with the learned potential PET-MAD, 64 runs (167 atoms): 2,151 to 11,276 s each on 4 vCPUs (AMD EPYC, Intel Xeon).", "r²SCAN relaxation, 127 runs (167 atoms): 520 to 3,984 s each on 16 vCPUs (AMD EPYC, Intel Xeon).", "HSE06 single point, 4 runs (167 atoms): 663 to 1,108 s each on 16 vCPUs (AMD EPYC, Intel Xeon)."]}